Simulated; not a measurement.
{"formula": "FrAgTl", "space_group": "P2_1/m", "property": "band gap", "method": {"name": "HSE06, without phonons or spin–orbit coupling", "program": "dft", "known_error": "In our tests HSE06 closed several narrow gaps, of up to 0.3 eV, and an optical one of 0.75 eV. A zero can also be false where the real crystal has a lower symmetry."}, "notes": ["The remaining notes are on the crystal's structure and ground state.", "Nearly all the compounds of Fr from which the hull is built are copies of like elements' compounds, so a missing competing phase is likelier than usual."], "structure": {"cell": {"a": 5.461, "b": 4.812, "c": 9.215, "beta": 95.94}, "sites": [["Fr", "2e", 0.2288, 0.25, 0.3338], ["Ag", "2e", 0.8505, 0.25, 0.9915], ["Tl", "2e", 0.3339, 0.25, 0.8716]], "relaxed_in": "r²SCAN", "starting_structure": "a guess, made by putting other elements into another crystal's structure, with its cell estimated from like compounds, by learned potentials and a fit to DFT's volumes"}, "values": {"band_gap_eV": 0.0, "band_gap_with_spin_orbit_eV": null}, "ground_state": {"method": "r²SCAN", "program": "dft", "energy_above_hull_meV_per_atom": 66, "band_gap_eV": 0.0, "band_gap_with_spin_orbit_eV": 0.0, "magnetic_order": "none"}, "notes_on_the_results": {"notes": ["HSE06 with spin–orbit coupling wasn't run, since so plain a metal would have no gap with it either."]}, "run_times": {"this_property": ["HSE06 single point with band energies (6 atoms, 64 k-points, bands at 7 k-points): 34 s on 16 vCPUs (Intel Xeon)."]}}